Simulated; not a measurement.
{"formula": "BaTaVO6", "space_group": "P3", "property": "elastic stiffness", "method": {"name": "r²SCAN, from the stresses under strains of about 1% with the atoms relaxed, at 0 K", "program": "dft", "known_error": "In our tests of r²SCAN on semiconductors and insulators without moments, the bulk modulus was typically 6% from the measured one (167 crystals), and the shear modulus 4%, mostly too high (57)."}, "notes": ["The constants are the independent ones, in Voigt's notation, with x along a and y in the plane of a and b.", "The first three moduli are a polycrystal's, as Hill's means of Reuss's and Voigt's bounds, and they give the sound speeds and the Debye temperature. The hydrostatic bulk modulus is a single crystal's, in the limit of zero pressure. The minimum conductivity is Cahill's estimate of what vibrations alone would carry in the same solid fully disordered, at high temperature, and isn't the crystal's.", "An elastically stable crystal can still have unstable vibrations.", "The values leave out spin–orbit coupling.", "The remaining notes are on the crystal's structure and ground state.", "In our tests on thirteen oxides of pentavalent V, the gap in r²SCAN was from 13% narrower than the measured one to 30% wider, and more often wider."], "structure": {"cell": {"a": 5.196, "c": 5.696}, "sites": [["Ba", "1a", 0, 0, 0], ["Ta", "1b", "1/3", "2/3", 0.4582], ["V", "1c", "2/3", "1/3", 0.5405], ["O", "3d", 0.398, 0.0158, 0.3049], ["O", "3d", 0.4083, 0.3977, 0.6917]], "relaxed_in": "r²SCAN", "starting_structure": "a calculated one from the Alexandria database"}, "values": {"bulk_modulus_GPa": 91.3, "shear_modulus_GPa": 37.9, "young_modulus_GPa": 99.8, "poisson_ratio": 0.32, "elastically_stable": true, "elastic_constants_GPa": {"C11": 201, "C12": 98.4, "C13": 50.0, "C33": 99.0, "C44": 32.7, "C14": -4.7, "C15": 19.2}, "density_g_per_cm3": 5.8, "hydrostatic_bulk_modulus_GPa": 82.9, "bulk_modulus_bounds_GPa": [82.9, 99.8], "shear_modulus_bounds_GPa": [32.2, 43.5], "universal_anisotropy_index": 2.0, "bulk_over_shear_modulus": 2.41, "young_moduli_along_x_y_z_GPa": [120, 120, 82.3], "linear_compressibilities_along_x_y_z_per_TPa": [1.99, 1.99, 8.09], "longitudinal_sound_speed_km_per_s": 4.95, "transverse_sound_speed_km_per_s": 2.56, "mean_sound_speed_km_per_s": 2.86, "debye_temperature_K": 347, "minimum_lattice_thermal_conductivity_W_per_m_K": 0.93}, "ground_state": {"method": "r²SCAN", "program": "dft", "energy_above_hull_meV_per_atom": 78, "magnetic_order": "none"}, "run_times": {"this_property": ["r²SCAN relaxation in a fixed cell for the elastic constants, 4 runs (9 atoms, 150 k-points): from 16 s (7 steps) to 29 s (6 steps) on 16 vCPUs (AMD EPYC), summing to 94 s.", "r²SCAN relaxation in a fixed cell for the elastic constants (9 atoms, 150 k-points, 2 steps): 11 s on 4 vCPUs (AMD EPYC).", "Together these used 26 vCPU-minutes."]}}